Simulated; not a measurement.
{"step": "SiN* → N* + Si*", "face": "Al₃Ta(110)", "about": "Part of a survey of atoms and small clusters of C, B, Si and P, some with N or O, which a precursor or co-reactant might leave in the thermal atomic layer deposition of Al3Ta on itself. The slab was cut from the crystal at rev-vdW-DF2's lattice (a = 3.846, c = 8.550 Å), and is 8.1 Å thick, with its lowest 57% of atoms held and Al outermost. In rev-vdW-DF2 it had the lowest surface energy of 23 endings of 9 low-index faces that aren't polar, each in its smallest cell, at chemical potentials midway between those of the film's equilibria with its two neighbouring solids. In rev-vdW-DF2's tests of this slab with Cl, CO and an adatom, a finer k-mesh than the energies' moved an energy of adsorption by up to 0.01 eV (0.7%), a wider cell (where the site was the same) by 0.01 eV (0.6%), and more held layers by 0.04 eV (2.3%), where the percentages are of those energies' mean size.", "method": "Plane-wave PAW DFT in our DFT code. rev-vdW-DF2 made the structures and vibrations, from starts that learned potentials proposed, and r²SCAN+rVV10, optB88-vdW and RPBE are single points on those structures. optB88-vdW is close kin to rev-vdW-DF2, so their agreement shows little, and RPBE has no dispersion, so it binds large fragments too weakly. A star marks what is adsorbed. Each fragment is alone in its cell on a clean face, where a film that grows is crowded and rough. Energies are electronic, with no zero-point energy unless they say so. The slab is Al66Ta18, with its lowest 48 atoms held, in a cell of 1.40 nm² by 22.5 Å, with a dipole correction. Its k-mesh is 2×2 shifted for structures and 3×3 for energies, which are extrapolated from a Gaussian smearing of 0.2 eV. Each energy had a search for lower electronic states. rev-vdW-DF2's also tested for a magnet, and the other methods have spin only where it found one. Wavenumbers are with the slab held still, so by the reduced mass the stretch of a bond to one of its atoms is too low, by up to about half where that atom is much the lighter. Reactants and products are each at their lowest found, and apart, from runs that aren't among those timed here. Atoms count as bonded within 1.22 times the sum of their covalent radii plus 0.1 Å, and hollows of different stacking aren't told apart.", "search": "The learned potential PET-MAD began 18 scans and 40 guesses with the bonds half made, and refined the lowest, which it also tried at 24 other places. Another learned potential climbed from 32 copies of the lowest tops. DFT tried 1 of the lowest paths, and a lower one may exist. Moves between sites and conformers are taken to be faster than the step. One calculator jumped between all these structures, which is the likely cause of any warning on its trajectory's energy.", "known_errors": ["Against 15 barriers of small molecules on Ru, Rh, Ir and NiAl, derived from measurements (three are those of functionals that match molecular beams, one of them RPBE), the mean absolute error was 0.41 eV (46% of the mean size) in rev-vdW-DF2, 0.50 (55%) in r²SCAN+rVV10, 0.35 (39%) in optB88-vdW and 0.16 (18%) in RPBE. On average rev-vdW-DF2 put the 7 from the gas 0.56 eV (77%) too low, the 5 splittings on the surface 0.29 eV (31%) too low and the 3 recombinations 0.28 eV (22%) too high. In rev-vdW-DF2, 29 differences between them of over 0.2 eV (0.87 on average) were 58% off, and 86% had the right sign. So rev-vdW-DF2 missed our pass mark (0.2 eV and 25%, with differences under 50% off and 85% right in sign). RPBE met it. Trends between faces are barely tested. No measured case had a halogen, a precursor or a large ligand, or was on Mo or a silicide.", "No measured case had B, Si, P, a bare cluster or a C–C scission, and the error in an energy of formation grows with each atom.", "A random 162 steps were searched again on PET-MAD alone, about three times as hard and from another seed. In rev-vdW-DF2 its top was over 0.1 eV lower (about 14% of a typical barrier) in 24, and that much higher in 11. Only 10 of the lower ones were converged saddles that lead to the products, and those were at most 0.5 eV lower.", "As a test of the program alone, VASP made r²SCAN+rVV10 single points on the same structures for 1099 steps of smaller fragments without spin. Its barriers differed from our DFT code's by a mean 0.004 eV (0.6% of their mean size), and by at most 0.03."], "outcome": "The top is a saddle that was converged on DFT's forces, with a negative curvature along its mode. DFT relaxations from its two sides gave the structures before and after it. Those could stop at 0.05 eV/Å, so either may be a shelf and no true minimum.", "top_above_the_reactants_eV": {"rev-vdW-DF2": 0.86, "r²SCAN+rVV10": 0.9, "optB88-vdW": 0.89, "RPBE": 0.83, "range": "0.07 eV, 8% of their mean size (0.04 eV without RPBE)"}, "reaction_energy_eV": {"rev-vdW-DF2": 0.9, "r²SCAN+rVV10": 0.91, "optB88-vdW": 0.92, "RPBE": 0.82, "range": "0.10 eV, 11% of their mean size (0.02 eV without RPBE)", "signs": "agree"}, "rates": {"about": "By transition-state theory, at kT/h over the highest in free energy of the top and the two sides, with no tunnelling, diffusion or count of equivalent paths. Where two fragments meet, a constant is per site, and is to be multiplied by both coverages. The adsorbate's atoms vibrate harmonically on a rigid slab, with imaginary modes and those under 50 cm⁻¹ raised to that, which understates the entropy of what is loosely bound.", "°C": [200, 300, 400], "forward": {"rev-vdW-DF2_zero_point_change_to_the_top_eV": -0.02, "rev-vdW-DF2_prefactor_over_the_top_at_300_°C_per_s": "4.8e+12", "log10_rate_constant_per_s": {"rev-vdW-DF2": [3.7, 5.3, 6.4], "r²SCAN+rVV10": [3.2, 4.9, 6.1], "optB88-vdW": [3.4, 5.0, 6.2], "RPBE": [4.0, 5.5, 6.6], "range": [0.8, 0.6, 0.5], "range_without_RPBE": [0.5, 0.4, 0.3]}}, "backward": {"rev-vdW-DF2_zero_point_change_to_the_top_eV": -0.01, "rev-vdW-DF2_prefactor_over_the_top_at_300_°C_per_s": "1.6e+12", "log10_rate_constant_per_s": {"rev-vdW-DF2": [12.7, 12.6, 12.6], "r²SCAN+rVV10": [12.4, 12.4, 12.3], "optB88-vdW": [12.5, 12.5, 12.5], "RPBE": [12.2, 12.2, 12.2], "range": [0.5, 0.4, 0.4], "range_without_RPBE": [0.3, 0.2, 0.3]}}}, "in_rev-vdW-DF2": {"apart": {"SiN*": "N to 2 Al and 1 Ta; Si to 2 Al and 1 Ta", "N*": "N to 2 Al and 1 Ta", "Si*": "Si to 5 Al"}, "along_the_path": {"before": {"eV_against_the_top_on_the_structures_mesh": -0.7, "parting_N1–Si2_Å": 1.78, "bonded": "N to 2 Al and 1 Ta; Si to 3 Al and 1 Ta"}, "top": {"eV_against_the_top_on_the_structures_mesh": 0.0, "parting_N1–Si2_Å": 2.59, "bonded": "N to 2 Al and 1 Ta; Si to 5 Al and 1 Ta"}, "after": {"eV_against_the_top_on_the_structures_mesh": -0.28, "parting_N1–Si2_Å": 3.55, "bonded": "N to 2 Al and 1 Ta; Si to 5 Al and 1 Ta"}}, "at_the_top": {"bonds_to_the_slab_Å": {"N1–Al(s)": [1.84, 1.85], "N1–Ta(s)": [2.09], "Si2–Al(s)": [2.46, 2.6, 2.63, 2.98, 2.98], "Si2–Ta(s)": [3.1]}, "bader_charge_e": -2.99, "bader_charges_e": {"N1": -2.0, "Si2": -0.99}, "work_function_eV": {"clean": 4.01, "with_it": 4.13}, "d_band_centre_of_the_bonded_atoms_when_clean_eV": 0.47, "largest_move_of_a_slab_atom_Å": 0.3, "wavenumbers_cm-1": "120i 221 271 407 429 605", "structure_Å": "N1 0.00 0.00 0.62; Si2 2.20 -1.30 1.07; Ta(s) -0.03 -1.21 -1.09; Al(s) -1.55 0.89 0.12; Al(s) 1.44 1.05 0.15; Al(s) 2.72 -1.27 -1.33; Al(s) 1.27 -3.52 0.11; Al(s) 4.06 0.79 0.03; Al(s) 4.01 -3.43 0.03"}}, "notes": ["In rev-vdW-DF2 the top lies below the reactants or the products, so the barrier is only the rise to the higher of those."], "notes_on_the_results": {"doubts": ["The minimum just after the top lies 0.32 eV below the products apart, so the way back from there is that much higher."]}, "run_times": ["a search for a fragment's poses with the learned potential PET-MAD (86 atoms): 127 s on 16 vCPUs (AMD EPYC).", "a search for a step's saddles with the learned potential PET-MAD (86 atoms): 928 s on 16 vCPUs (Intel Xeon).", "rev-vdW-DF2 search for a saddle and its ends in our DFT code, with the learned potential PET-MAD choosing the steps (86 atoms): 293 s on 16 vCPUs (AMD EPYC).", "rev-vdW-DF2 relaxation of a slab in our DFT code (84 atoms): 35 s on 16 vCPUs (AMD EPYC).", "rev-vdW-DF2 single point on a slab in our DFT code, with a search for lower electronic states, 3 runs (84 to 86 atoms): 15 to 205 s each on 16 vCPUs (AMD EPYC).", "r²SCAN+rVV10 single point on a slab in our DFT code, with a search for lower electronic states, 2 runs (84 to 86 atoms): 89 to 267 s each on 16 vCPUs (AMD EPYC, Intel Xeon).", "optB88-vdW single point on a slab in our DFT code, with a search for lower electronic states, 2 runs (84 to 86 atoms): 43 to 45 s each on 16 vCPUs (AMD EPYC).", "RPBE single point on a slab in our DFT code, with a search for lower electronic states, 2 runs (84 to 86 atoms): 25 to 39 s each on 16 vCPUs (AMD EPYC).", "searches for saddles and their ends with a learned potential, and not DFT (86 atoms): 5 s on one shared H100.", "rev-vdW-DF2 force constants of an adsorbate by finite differences in our DFT code (86 atoms): 518 s on 16 vCPUs (Intel Xeon)."]}